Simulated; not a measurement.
{"formula": "SrAgCu2F8", "space_group": "I-4", "property": "relaxed structure and formation energy", "method": {"name": "r²SCAN", "program": "dft", "known_error": "On oxides and halides in our tests, it missed measured formation enthalpies by 0.07 eV per atom and volumes by 1% on average. Its competing phases and elements may have used any of our builds. Put on one zero, their energies agreed within 0.13 meV per atom in nine of ten, but about one magnetic run in fifty ended in another state."}, "notes": ["A learned potential took the relaxation's first steps, and DFT finished it. No distortion of lower symmetry was looked for, except any that an order of spins or orbitals brings, so the crystal may be unstable against one.", "The hull is built from a list of measured and predicted phases of these elements, in the same method. Most of those were relaxed by a learned potential and then loosely by DFT, which in a few left the potential's cell as it was.", "In our tests the cohesive energies of 22 transition metals missed by 0.4 eV per atom on average, and a compound carries its elements' errors in proportion.", "A label such as Cu1 counts that element's sites, in the structure's order.", "The formation energy is relative to fcc Ag, fcc Sr (ferromagnetic in r²SCAN, unlike the real metal; the moments lower that metal by about 8 meV per Sr atom), fcc Cu and F₂ molecules.", "Our list of phases has no other structure of this formula, so none was compared.", "Without a U, r²SCAN can turn an insulating oxide or halide with moments into a metal.", "r²SCAN can give a metal moments that are too large, or that the real one lacks, and can choose the wrong order."], "caution": "Some of these results are doubtful; see the notes after them.", "values": {"formation_energy_eV_per_atom": -2.218, "energy_above_hull_meV_per_atom": 105, "cohesive_energy_eV_per_atom": 3.84, "band_gap_eV": 0.0, "states_at_fermi_level_per_eV_per_atom": 0.46, "unenhanced_sommerfeld_coefficient_mJ_per_K2_per_mol_of_atoms": 1.08, "density_g_per_cm3": 5.08, "volume_Å3_per_atom": 12.92, "magnetic_order": "ferrimagnetic", "kind_of_order_is_decided_in_this_method": false, "net_moment_μB_per_formula_unit": 1.0, "dimensions_of_bonding": 3, "is_polar": false, "nearest_neighbours_Å": {"Cu–F": 1.82, "Ag–F": 2.3, "Sr–F": 2.45}, "neighbours": {"Ag": "8 F (4 at 2.30 and 4 at 2.60 Å)", "Sr": "8 F (4 at 2.45 and 4 at 2.63 Å)", "Cu1": "4 F at 1.87 Å [CuF₄ square]", "Cu2": "4 F at 1.82 Å [CuF₄ square]", "F1": "1 Cu at 1.82 Å, 1 Sr at 2.45 Å and 1 Ag at 2.60 Å", "F2": "1 Cu at 1.87 Å, 1 Ag at 2.30 Å (Cu–F–Ag 142°) and 1 Sr at 2.63 Å"}, "shortest_distances_of_other_pairs_Å": {"Ag–Sr": 3.74, "Ag–Cu": 3.74, "Sr–Cu": 3.74, "Cu–Cu": 3.74}, "lowest_mixture_of_other_formulas": [{"formula": "SrCuF4", "space_group": "I4/mcm", "share_of_atoms": 0.5, "formation_energy_eV_per_atom": -3.055, "structure_is_from": "the Materials Project"}, {"formula": "Ag3CuF8", "space_group": "R-3m", "share_of_atoms": 0.333, "formation_energy_eV_per_atom": -1.467, "structure_is_by_analogy": true}, {"formula": "CuF2", "space_group": "P2_1/c", "share_of_atoms": 0.167, "formation_energy_eV_per_atom": -1.833, "structure_is_from": "the Materials Project"}], "energy_above_that_mixture_meV_per_atom": 105}, "structure": {"cell": {"a": 5.593, "c": 9.908}, "sites": [["Ag", "2a", 0, 0, 0], ["Sr", "2c", 0, 0.5, 0.25], ["Cu", "2b", 0, 0, 0.5], ["Cu", "2d", 0, 0.5, 0.75], ["F", "8g", 0.1109, 0.1963, 0.7701], ["F", "8g", 0.1424, 0.6999, 0.4766]], "relaxed_in": "r²SCAN", "before_relaxation": {"source": "a calculated one from the Alexandria database", "space_group": "I-4", "cell": {"a": 5.675, "c": 10.277}, "sites": [["Ag", "2a", 0, 0, 0], ["Sr", "2c", 0, 0.5, 0.25], ["Cu", "2b", 0, 0, 0.5], ["Cu", "2d", 0, 0.5, 0.75], ["F", "8g", 0.1173, 0.1991, 0.7744], ["F", "8g", 0.1379, 0.7029, 0.4739]]}}, "notes_on_the_results": {"notes": ["The states at the Fermi level are averaged over about 0.1 eV. Its bands overlap so little that this average may be what gives it most of them, so they and the Sommerfeld coefficient are only rough.", "Through its 8 F, Ag shares edges with 4 Sr, and corners with 8 Cu. Through its 8 F, Sr shares edges with 4 Ag, and corners with 8 Cu. Through its 4 F, each Cu shares corners with 4 Ag and 4 Sr.", "The magnetic order is undecided, since the lowest states are too close to rank with confidence.", "Any gap is under 0.05 eV, as the valence and conduction bands touch or nearly do."]}, "run_times": {"relaxation_and_ground_state": ["The learned potential PET-MAD, first guess at the structure, which DFT may not use (12 atoms): 12 s on 4 vCPUs (AMD EPYC).", "r²SCAN single point, 6 runs (12 atoms): from 10 s (128 k-points, light settings) to 18 s (128 k-points, spin-polarised, light settings) on 4 vCPUs (AMD EPYC), summing to 96 s.", "r²SCAN single point, 10 runs (spin-polarised): from 14 s (24 atoms, 64 k-points, light settings) to 65 s (24 atoms, 300 k-points) on 16 vCPUs, summing to 4.6 min.", "r²SCAN relaxation (12 atoms, 245 k-points, spin-polarised, 7 steps): 30 s on 16 vCPUs (AMD EPYC).", "r²SCAN single point with band energies, 2 runs (12 atoms, 600 k-points, spin-polarised): 26 s (bands at 29 k-points) and 43 s (bands at 242 k-points) on 16 vCPUs (AMD EPYC).", "Together these used 1.8 vCPU-hours."]}}